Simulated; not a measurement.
{"formula": "C24H32N2O4", "space_group": "P-1", "property": "relaxed structure and formation energy", "method": {"name": "r²SCAN+rVV10", "program": "dft", "known_error": "On molecular and organic crystals with hydrogen in our tests, none with a Hubbard U, it put 14 formation energies 0.1 eV per atom below their measured enthalpies, and made volumes 5% too small, on average. Its competing phases and elements may have used any of our builds. Put on one zero, their energies agreed within 0.13 meV per atom in nine of ten, but about one magnetic run in fifty ended in another state."}, "notes": ["The hull is built from a list of measured and predicted phases of these elements, in the same method. Most of those were relaxed by a learned potential and then loosely by DFT, which in a few left the potential's cell as it was.", "The formation energy leaves out zero-point energy, which matters with so much hydrogen.", "The cohesive energy is relative to free atoms, and not to free molecules.", "An organic compound can lie far above the hull and still keep, since its bonds change only over high barriers.", "The groups are judged by their atoms' distances, and leave out bonds to metals.", "A label such as C1 counts that element's sites, in the structure's order.", "The formation energy is relative to graphite, H₂ molecules, O₂ molecules and N₂ molecules.", "Our list of phases has no other structure of this formula, so none was compared."], "caution": "Some of these results are doubtful; see the notes after them.", "structure": {"cell": {"a": 6.045, "b": 9.158, "c": 9.199, "alpha": 84.19, "beta": 87.05, "gamma": 87.17}, "sites": [["C", "2i", 0.0196, 0.009, 0.0801], ["C", "2i", 0.0637, 0.2294, 0.7878], ["C", "2i", 0.1637, 0.3987, 0.3744], ["C", "2i", 0.2516, 0.3994, 0.1076], ["C", "2i", 0.2781, 0.0943, 0.3728], ["C", "2i", 0.3369, 0.9354, 0.3949], ["C", "2i", 0.332, 0.0281, 0.7665], ["C", "2i", 0.3402, 0.3539, 0.2603], ["C", "2i", 0.3959, 0.1891, 0.2818], ["C", "2i", 0.4173, 0.8718, 0.8074], ["C", "2i", 0.4514, 0.5615, 0.72], ["C", "2i", 0.4648, 0.119, 0.6754], ["H", "2i", -0.0042, 0.8759, 0.9012], ["H", "2i", 0.0079, 0.345, 0.368], ["H", "2i", 0.0914, 0.7495, 0.1511], ["H", "2i", 0.0361, 0.2505, 0.671], ["H", "2i", 0.0913, 0.3522, 0.097], ["H", "2i", 0.1866, 0.9665, 0.1046], ["H", "2i", 0.1284, 0.1276, 0.4334], ["H", "2i", 0.1306, 0.5174, 0.3576], ["H", "2i", 0.187, 0.303, 0.8176], ["H", "2i", 0.2273, 0.519, 0.0918], ["H", "2i", 0.2215, 0.3738, 0.485], ["H", "2i", 0.3224, 0.5792, 0.8043], ["H", "2i", 0.3673, 0.3658, 0.0214], ["H", "2i", 0.3843, 0.5946, 0.613], ["H", "2i", 0.42, 0.2337, 0.6479], ["H", "2i", 0.4981, 0.4442, 0.7268], ["O", "2i", 0.2172, 0.8536, 0.4781], ["O", "2i", 0.34, 0.8014, 0.9171], ["N", "2i", 0.1344, 0.0761, 0.8231]], "relaxed_in": "r²SCAN+rVV10", "before_relaxation": {"source": "a measured one from the Crystallography Open Database", "space_group": "P-1", "cell": {"a": 6.197, "b": 9.348, "c": 9.713, "alpha": 83.9, "beta": 84.97, "gamma": 85.85}, "sites": [["C", "2i", 0.0069, 0.0047, 0.0771], ["C", "2i", 0.0791, 0.2351, 0.8108], ["C", "2i", 0.1859, 0.3905, 0.3861], ["C", "2i", 0.2509, 0.396, 0.13], ["C", "2i", 0.279, 0.0885, 0.3701], ["C", "2i", 0.332, 0.9311, 0.3827], ["C", "2i", 0.3446, 0.0365, 0.7771], ["C", "2i", 0.3479, 0.3445, 0.2681], ["C", "2i", 0.3934, 0.1811, 0.2824], ["C", "2i", 0.4309, 0.8827, 0.8126], ["C", "2i", 0.4415, 0.5818, 0.7228], ["C", "2i", 0.4739, 0.1241, 0.6898], ["H", "2i", 0.0199, 0.8958, 0.903], ["H", "2i", 0.0486, 0.3517, 0.3788], ["H", "2i", 0.0566, 0.746, 0.1365], ["H", "2i", 0.0604, 0.256, 0.7135], ["H", "2i", 0.1132, 0.3555, 0.1285], ["H", "2i", 0.1518, 0.9722, 0.1021], ["H", "2i", 0.1584, 0.1263, 0.4272], ["H", "2i", 0.1679, 0.4938, 0.3795], ["H", "2i", 0.1855, 0.2948, 0.8366], ["H", "2i", 0.2312, 0.4993, 0.1206], ["H", "2i", 0.2397, 0.3549, 0.4738], ["H", "2i", 0.3403, 0.603, 0.7996], ["H", "2i", 0.3476, 0.3654, 0.0545], ["H", "2i", 0.38, 0.6167, 0.6373], ["H", "2i", 0.4356, 0.2258, 0.6787], ["H", "2i", 0.4723, 0.4794, 0.7256], ["O", "2i", 0.2124, 0.8514, 0.4597], ["O", "2i", 0.3671, 0.8161, 0.921], ["N", "2i", 0.1518, 0.0838, 0.8396]]}}, "values": {"formation_energy_eV_per_atom": -0.17, "energy_above_hull_meV_per_atom": 179, "cohesive_energy_eV_per_atom": 4.7, "band_gap_eV": 1.1, "gap_is_direct": false, "least_direct_gap_eV": 1.19, "density_g_per_cm3": 1.36, "volume_Å3_per_atom": 8.15, "magnetic_order": "none", "covalent_groups_of_non_metals_per_formula_unit": {"C24H32N2O4": 1}, "dimensions_of_bonding": 0, "is_polar": false, "nearest_neighbours_Å": {"C–H": 1.08, "C–O": 1.23, "C–C": 1.35, "C–N": 1.35}, "neighbours": {"C1": "2 H at 1.08 and 1.09 Å (109° apart), 1 N at 1.45 Å and 1 C at 1.53 Å (N–C–C 111°)", "C2": "3 H at 1.09 Å and 1 N at 1.46 Å", "C3, C4 and C11": "3 H at 1.09 Å and 1 C at 1.53 to 1.54 Å", "C5 and C12": "1 H at 1.08 Å and 2 C at 1.35 to 1.48 Å (C–C–C 122 to 123°)", "C6 and C10": "1 O at 1.23 to 1.25 Å and 2 C at 1.42 to 1.52 Å", "C7": "1 N at 1.35 Å and 2 C at 1.38 and 1.52 Å", "C8": "4 C (2 at 1.53 and 2 at 1.54 Å)", "C9": "3 C (1 at 1.35, 1 at 1.48 and 1 at 1.53 Å)", "H1, H2, H3, H4, H5, H6, H7, H8, H9, H10, H11, H12, H13, H14, H15 and H16": "1 C at 1.08 to 1.09 Å", "O1 and O2": "1 C at 1.23 to 1.25 Å", "N": "3 C (1 at 1.35, 1 at 1.45 and 1 at 1.46 Å)"}, "lowest_mixture_of_other_formulas": [{"formula": "CH4", "space_group": "I-43m", "share_of_atoms": 0.363, "formation_energy_eV_per_atom": -0.258, "structure_is_from": "the Materials Project"}, {"formula": "C", "share_of_atoms": 0.315}, {"formula": "NH3·H2O", "space_group": "Pbca", "share_of_atoms": 0.226, "formation_energy_eV_per_atom": -0.675}, {"formula": "H2O", "space_group": "R-3", "share_of_atoms": 0.097, "formation_energy_eV_per_atom": -1.067, "structure_is_from": "the Materials Project"}], "energy_above_that_mixture_meV_per_atom": 179}, "measured": ["Measured at an unlisted temperature: a = 6.197 Å, b = 9.348 Å, c = 9.713 Å, α = 83.90°, β = 84.97° and γ = 85.85° (Raptova et al., Acta Crystallographica C, 1995; COD 2003319). The relaxed volume is 9.1% smaller. In the measured cell, the relaxed fractional coordinates put every atom but H within 0.27 Å of its measured place, and every H within 0.47 Å. A measured place of H is often rough, above all where it was found with X-rays, which hardly see H and put it too near the atom that it is bonded to."], "notes_on_the_results": {"notes": ["DFT reaches this structure both by itself and after a learned potential has taken the relaxation's first steps. No distortion of lower symmetry was looked for, except any that an order of spins or orbitals brings, so the crystal may be unstable against one.", "Its volume ends 9% smaller than in the measured structure from which it began. The calculation leaves out thermal and zero-point expansion.", "The strongest bonds, judged by their lengths, form separate C₂₄H₃₂O₄N₂ groups, and the shortest contact between those is H–H at 2.18 Å. Between atoms other than H it is C–C at 3.09 Å.", "No moments survive from a start with parallel spins.", "The band gap is indirect, from the zone-boundary point k = (0.5, 0.5, 0.5) to the zone-boundary point k = (0.5, 0.5, 0). The least direct gap lies at the zone-boundary point k = (0.5, 0.5, 0.5). Here k is in the reciprocal axes of the conventional cell.", "In our tests on crystals of molecules, so narrow a gap in r²SCAN+rVV10 was typically 25 to 40% narrower than HSE06's, which may itself be too narrow."]}, "run_times": {"relaxation_and_ground_state": ["The learned potential PET-MAD, first guess at the structure, which DFT may not use (62 atoms): 68 s on 4 vCPUs (AMD EPYC).", "r²SCAN+rVV10 single point, 2 runs (62 atoms, 18 k-points, spin-polarised): 13 s each on 16 vCPUs (AMD EPYC).", "r²SCAN+rVV10 relaxation, 4 runs (62 atoms): from 17 s (18 k-points, 7 steps) to 29 s (18 k-points, 15 steps) on 16 vCPUs (AMD EPYC), summing to 84 s.", "r²SCAN+rVV10 single point with band energies, 3 runs (62 atoms, 24 k-points): from 15 s (bands at 45 k-points) to 26 s (bands at 46 k-points) on 16 vCPUs (AMD EPYC), summing to 64 s.", "Together these used 51 vCPU-minutes."]}}